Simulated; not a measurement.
{"formula": "Na3CrCl6", "space_group": "P-31c", "property": "phonon spectrum", "method": {"name": "harmonic phonons by finite displacements in r²SCAN+U", "program": "The DFT code for the forces and phonopy 4.13 for the interpolation, with our own scripts for the force constants and sums", "known_error": "In our tests of r²SCAN on magnetic insulators, mostly with a U, the highest optical frequency at Γ, without any longitudinal shift, was typically 1% from the measured one and at worst 35% (17 crystals), and the entropy, which lacks the spins' part, up to 22% too low (4)."}, "notes": ["The force constants are from frozen waves at 4 distinct wavevectors, on a superlattice that is at least 13 Å across.", "The LO–TO splitting is from Born charges and ε∞ found by perturbation theory with PBEsol+U, on the crystal as relaxed in PBEsol+U, with a U of 2.8 eV on Cr, so the longitudinal modes and the highest frequency are less sure than the rest.", "The sums over the modes are given whether or not the crystal survives to each temperature, and leave out anharmonicity, thermal expansion and the spins' part.", "An instability between the calculated wavevectors could be missed, as could a weak one to a uniform strain.", "The Debye temperature is that of a Debye spectrum with the same mean frequency, and can lie far from the usual one, which rests on the sound waves.", "The dispersion's lines are in the reciprocal axes of the conventional cell, and run from Γ up to the wave that doubles the primitive cell. A point with * is interpolated, which is least sure for the lowest branches, and can make a real mode imaginary. At ζ = 0 the longitudinal modes have their shift for that direction.", "The remaining notes are on the crystal's structure and ground state.", "In our tests on five chlorides and bromides, the gap in r²SCAN with a U was up to 1.5 eV too narrow.", "r²SCAN+U can choose the wrong magnetic order, or give one to a crystal that really has none."], "caution": "The crystal's structure or ground state is in some doubt; see the notes after the results.", "structure": {"cell": {"a": 6.801, "c": 12.055}, "sites": [["Na", "2a", 0, 0, 0.25], ["Na", "4f", "1/3", "2/3", 0.5408], ["Cr", "2c", "1/3", "2/3", 0.25], ["Cl", "12i", 0.0562, 0.379, 0.1344]], "relaxed_in": "r²SCAN+U (U = 1 eV on Cr)", "starting_structure": "a calculated one from the Materials Project"}, "values": {"has_imaginary_modes": false, "highest_frequency_cm-1": 351, "optical_frequencies_at_gamma_cm-1": [44, 51, 51, 64, 64, 66, 92, 94, 94, 112, 126, 126, 134, 134, 135, 136, 136, 138, 138, 138, 141, 145, 145, 152, 159, 160, 161, 161, 171, 172, 172, 177, 177, 179, 179, 181, 181, 199, 208, 211, 215, 215, 221, 223, 223, 234, 234, 234, 234, 284, 286, 308, 308, 308, 308, 318, 350], "frequencies_at_zone_boundary_cm-1": {"A": [29, 29, 29, 29, 44, 44, 73, 73, 82, 82, 82, 82, 119, 119, 127, 127, 127, 127, 141, 141, 142, 142, 142, 142, 151, 151, 151, 151, 158, 158, 176, 176, 176, 176, 179, 179, 179, 179, 179, 179, 210, 210, 218, 218, 219, 219, 219, 219, 234, 234, 234, 234, 285, 285, 308, 308, 308, 308, 350, 350], "M": [34, 37, 48, 48, 52, 57, 72, 76, 76, 87, 92, 93, 100, 105, 110, 112, 119, 127, 129, 133, 138, 141, 147, 149, 150, 155, 155, 159, 160, 162, 168, 168, 171, 173, 176, 180, 188, 188, 189, 190, 207, 207, 209, 212, 214, 214, 219, 220, 235, 236, 237, 238, 287, 288, 311, 315, 318, 322, 325, 336], "L": [37, 37, 47, 47, 60, 60, 66, 66, 78, 78, 99, 99, 107, 107, 108, 108, 124, 124, 131, 131, 138, 138, 147, 147, 151, 151, 159, 159, 163, 163, 166, 166, 175, 175, 176, 176, 187, 187, 190, 190, 206, 206, 211, 211, 214, 214, 219, 219, 234, 234, 241, 241, 288, 288, 313, 313, 316, 316, 333, 333]}, "dispersion_cm-1": {"(ζ, 0, 0)": {"ζ = 0": [0, 0, 0, 44, 51, 51, 64, 66, 66, 92, 94, 94, 112, 127, 127, 134, 134, 135, 136, 138, 138, 138, 139, 141, 145, 146, 152, 159, 160, 161, 161, 171, 172, 177, 177, 179, 179, 181, 181, 193, 199, 208, 211, 215, 218, 221, 223, 223, 234, 234, 235, 236, 284, 286, 308, 308, 308, 319, 340, 350], "ζ = 1/4*": [23, 30, 39, 50, 50, 58, 62, 66, 72, 88, 93, 97, 104, 113, 115, 123, 125, 128, 135, 137, 138, 142, 143, 147, 148, 150, 154, 155, 160, 164, 166, 170, 171, 176, 178, 179, 184, 186, 187, 189, 206, 208, 209, 211, 215, 217, 220, 224, 234, 235, 236, 237, 286, 286, 308, 314, 316, 317, 337, 339], "ζ = 1/2": [34, 37, 48, 48, 52, 57, 72, 76, 76, 87, 92, 93, 100, 105, 110, 112, 119, 127, 129, 133, 138, 141, 147, 149, 150, 155, 155, 159, 160, 162, 168, 168, 171, 173, 176, 180, 188, 188, 189, 190, 207, 207, 209, 212, 214, 214, 219, 220, 235, 236, 237, 238, 287, 288, 311, 315, 318, 322, 325, 336]}, "(ζ, ζ, 0)": {"ζ = 0": [0, 0, 0, 44, 51, 51, 64, 66, 66, 92, 94, 94, 112, 127, 127, 134, 134, 135, 136, 138, 138, 138, 139, 141, 145, 146, 152, 159, 160, 161, 161, 171, 172, 177, 177, 179, 179, 181, 181, 193, 199, 208, 211, 215, 218, 221, 223, 223, 234, 234, 235, 236, 284, 286, 308, 308, 308, 319, 340, 350], "ζ = 1/3*": [40, 40, 52, 56, 57, 57, 65, 80, 81, 81, 87, 87, 101, 101, 102, 115, 119, 119, 139, 139, 139, 145, 145, 147, 152, 152, 153, 156, 160, 167, 167, 169, 174, 174, 181, 181, 187, 188, 188, 188, 204, 204, 212, 212, 215, 215, 217, 220, 235, 236, 236, 236, 287, 287, 315, 317, 317, 324, 324, 331], "ζ = 1/2": [34, 37, 48, 48, 52, 57, 72, 76, 76, 87, 92, 93, 100, 105, 110, 112, 119, 127, 129, 133, 138, 141, 147, 149, 150, 155, 155, 159, 160, 162, 168, 168, 171, 173, 176, 180, 188, 188, 189, 190, 207, 207, 209, 212, 214, 214, 219, 220, 235, 236, 237, 238, 287, 288, 311, 315, 318, 322, 325, 336]}, "(0, 0, ζ)": {"ζ = 0": [0, 0, 0, 44, 51, 51, 64, 64, 71, 92, 94, 94, 112, 127, 127, 134, 134, 135, 136, 136, 138, 138, 138, 142, 145, 145, 152, 159, 160, 161, 161, 172, 172, 177, 177, 179, 179, 181, 181, 199, 204, 211, 213, 215, 215, 221, 223, 223, 234, 234, 235, 235, 284, 286, 308, 308, 308, 308, 344, 350], "ζ = 1/4*": [15, 15, 27, 43, 43, 45, 70, 72, 72, 85, 91, 91, 114, 126, 126, 127, 130, 130, 139, 139, 140, 142, 142, 142, 144, 144, 156, 158, 158, 159, 165, 174, 174, 177, 177, 179, 179, 181, 181, 191, 208, 211, 214, 216, 216, 220, 222, 222, 234, 234, 235, 235, 284, 286, 308, 308, 308, 308, 346, 351], "ζ = 1/2": [29, 29, 29, 29, 44, 44, 73, 73, 82, 82, 82, 82, 119, 119, 127, 127, 127, 127, 141, 141, 142, 142, 142, 142, 151, 151, 151, 151, 158, 158, 176, 176, 176, 176, 179, 179, 179, 179, 179, 179, 210, 210, 218, 218, 219, 219, 219, 219, 234, 234, 234, 234, 285, 285, 308, 308, 308, 308, 350, 350]}}, "density_of_states": {"bin_width_cm-1": 20, "percent_of_modes": [0, 4, 6, 5, 5, 6, 9, 12, 12, 7, 11, 8, 1, 0, 3, 6, 4, 0]}, "mean_frequency_cm-1": 169, "mean_frequency_by_element_cm-1": {"Na": 152, "Cr": 243, "Cl": 166}, "debye_temperature_of_the_mean_frequency_K": 325, "widest_gap_cm-1": 40, "branch_groups": [{"branches": 48, "range_cm-1": [0, 224], "kinetic_energy_percent": {"Cl": 59, "Na": 37}}, {"branches": 4, "range_cm-1": [233, 244], "kinetic_energy_percent": {"Cl": 94}}, {"branches": 2, "range_cm-1": [284, 288], "kinetic_energy_percent": {"Cl": 96}}, {"branches": 6, "range_cm-1": [307, 351], "kinetic_energy_percent": {"Cr": 63, "Cl": 35}}], "zero_point_energy_meV_per_atom": 31.5, "vibrational_free_energy_meV_per_atom": {"50 K": 31, "100 K": 27, "200 K": 7, "298 K": -23, "600 K": -159, "1000 K": -399}, "vibrational_entropy_J_per_K_mol_atoms": {"50 K": 4.1, "100 K": 11.9, "200 K": 25.1, "298 K": 34.2, "600 K": 51.0, "1000 K": 63.6}, "isochoric_heat_capacity_J_per_K_mol_atoms": {"50 K": 7.2, "100 K": 15.6, "200 K": 21.7, "298 K": 23.4, "600 K": 24.5, "1000 K": 24.8}, "isochoric_specific_heat_at_298_K_J_per_g_K": 0.7, "mean_on_site_force_constant_N_per_m": {"Na": 34, "Cr": 217, "Cl": 70}, "rms_displacement_along_one_axis_at_298_K_Å": {"Na": 0.163, "Cr": 0.126, "Cl": 0.158}, "rms_displacement_along_one_axis_at_0_K_Å": {"Na": 0.075, "Cr": 0.048, "Cl": 0.064}, "rms_displacement_by_axis_at_298_K_Å": {"Na": {"c": 0.17, "perpendicular to c": 0.16}, "Cr": {"c": 0.13, "perpendicular to c": 0.123}, "Cl": {"c": 0.158, "perpendicular to c": 0.158}}}, "ground_state": {"method": "r²SCAN+U", "program": "dft", "energy_above_hull_meV_per_atom": 2, "magnetic_order": "ferromagnetic", "kind_of_order_is_decided_in_this_method": false}, "notes_on_the_results": {"notes": ["The optical frequencies at Γ are without the shift of the longitudinal modes, which takes none above the highest.", "The zone's boundary is listed only where a wave doubles the cell. The softest mode there has 66% of its kinetic energy on Cl, 18% on Na and 16% on Cr, and moves the atoms mostly perpendicular to c.", "The forces are those of its calculated ferromagnetic order at 0 K.", "The remaining notes are on the crystal's structure and ground state.", "The magnetic order is undecided, since the lowest states are too close to rank with confidence.", "The gap depends on the order: in r²SCAN+U and on the same k-points, another state, with opposed spins and no net moment, has a gap that is 0.05 eV wider."]}, "run_times": {"this_property": ["r²SCAN+U single point, 49 runs (spin-polarised): from 12 s (20 atoms, 4×4×4 k-mesh) to 89 s (40 atoms, 32 k-points) on 16 vCPUs (AMD EPYC), summing to 47 min.", "PBEsol+U single point, 2 runs (20 atoms, spin-polarised): 15 s (32 k-points) and 28 s (96 k-points) on 4 vCPUs (AMD EPYC).", "PBEsol+U relaxation (20 atoms, 32 k-points, spin-polarised, 4 steps): 14 s on 16 vCPUs (AMD EPYC).", "PBEsol+U single point with band energies, 2 runs (20 atoms, 96 k-points, spin-polarised): 15 s (bands at 25 k-points) and 15 s (bands at 14 k-points) on 16 vCPUs (AMD EPYC).", "PBEsol+U DFPT permittivity and Born charges with their ground state (20 atoms, 48 k-points, further k-points of its own for the field's response, spin-polarised): 40 s on 16 vCPUs (AMD EPYC).", "phonopy, phonon spectrum and thermal properties from given force constants (20 atoms): 5 s on 4 vCPUs (AMD EPYC).", "phonopy, phonon density of states from given force constants (20 atoms): 3 s on 4 vCPUs (AMD EPYC).", "phonopy, phonon dispersion from given force constants (20 atoms): 4 s on 4 vCPUs (AMD EPYC).", "Together these used 13 vCPU-hours."]}}